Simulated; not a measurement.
{"material": "amorphous In₃₉Ga₃₅Zn₂₆ oxide", "nominal_atomic_percent": {"Ga": 14.77, "In": 16.46, "O": 57.81, "Zn": 10.97}, "how_its_cells_were_made": "The learned potential PET-MAD-S 1.6 cooled 6 melts of about 100 atoms (starting temperature 3200 to 3500 K) at 71 to 77 K/ps, with its pressure corrected to DFT's, to 45% of their starting temperature, and then to 300 K in a few ps. VASP, in r²SCAN+rVV10 without spin, then relaxed each glass's atoms and volume at 0 K. Springs kept the hot anions from pairing. So fast a quench leaves more disorder than a real glass has, and the composition may really crystallise or unmix.", "cell": "Number 5 of 5. One cell's values scatter about the glass's.", "atoms_in_the_cell": {"Ga": 15, "In": 17, "O": 59, "Zn": 11}, "structure": {"method": "A learned potential's quench, last relaxed in r²SCAN+rVV10 by our DFT code.", "cubic_cell_side_angstrom": 10.852, "positions_angstrom": {"Ga": [[3.0, 8.03, 3.87], [1.27, 8.81, 6.34], [9.86, 10.81, 2.52], [2.23, 4.42, 10.38], [0.8, 3.61, 5.64], [5.42, 5.37, 0.23], [4.81, 1.9, 8.25], [8.29, 3.2, 1.12], [3.58, 5.37, 5.56], [5.91, 3.28, 6.0], [7.03, 0.46, 1.43], [5.32, 0.39, 3.84], [0.46, 1.42, 0.04], [10.33, 3.71, 8.84], [10.64, 0.3, 5.63]], "In": [[8.82, 9.31, 10.27], [7.01, 10.5, 6.92], [8.09, 1.72, 9.01], [2.07, 1.67, 3.41], [8.98, 5.11, 5.91], [4.24, 10.03, 9.45], [1.51, 1.24, 8.16], [9.48, 8.01, 6.84], [7.59, 8.73, 4.07], [3.75, 1.98, 0.6], [8.08, 5.71, 9.52], [10.64, 7.73, 3.56], [1.8, 9.76, 1.04], [8.37, 2.26, 4.41], [0.08, 4.21, 2.55], [5.59, 3.29, 2.9], [5.51, 8.6, 1.52]], "O": [[7.66, 3.62, 5.95], [7.41, 4.87, 0.55], [10.44, 1.87, 9.15], [2.94, 8.82, 5.61], [6.02, 2.03, 4.57], [0.32, 5.08, 9.7], [0.66, 7.2, 6.86], [3.46, 0.35, 4.07], [1.59, 3.64, 3.9], [7.7, 3.6, 2.83], [7.58, 1.8, 0.18], [4.22, 3.99, 10.54], [1.54, 10.82, 9.9], [8.39, 1.02, 2.64], [10.65, 9.18, 5.24], [0.8, 10.37, 7.16], [3.52, 0.68, 7.64], [7.59, 8.64, 6.13], [1.3, 7.99, 10.85], [1.69, 5.01, 1.2], [10.33, 10.65, 0.71], [2.74, 6.2, 4.11], [9.25, 9.09, 2.82], [4.71, 8.02, 3.41], [6.42, 10.05, 2.93], [10.59, 4.35, 7.11], [3.88, 9.75, 0.65], [9.26, 6.87, 4.89], [4.84, 1.14, 9.91], [7.03, 7.21, 2.74], [10.02, 8.55, 8.77], [5.11, 4.62, 4.77], [1.57, 8.64, 2.88], [1.96, 2.6, 10.0], [5.53, 10.37, 5.5], [10.18, 2.94, 1.06], [6.03, 5.89, 9.23], [4.69, 7.1, 0.33], [6.5, 1.64, 7.54], [2.23, 4.56, 6.45], [0.17, 0.7, 3.77], [10.21, 6.14, 2.17], [4.66, 3.48, 7.35], [5.46, 1.33, 1.97], [5.03, 5.13, 2.08], [5.58, 9.04, 8.09], [3.53, 2.95, 2.44], [4.62, 6.43, 6.75], [8.83, 0.67, 5.74], [1.84, 1.04, 1.4], [8.52, 3.75, 9.03], [8.21, 6.39, 7.53], [8.19, 10.58, 8.67], [10.0, 3.77, 4.51], [0.93, 1.84, 6.18], [7.02, 9.73, 0.41], [2.85, 8.64, 8.64], [2.78, 5.72, 9.13], [8.92, 7.17, 10.81]], "Zn": [[1.29, 5.71, 7.83], [4.02, 8.19, 7.16], [3.05, 4.9, 2.57], [3.06, 7.35, 10.22], [0.94, 9.11, 9.11], [0.06, 6.53, 0.27], [6.42, 7.26, 7.59], [4.47, 5.12, 8.38], [5.56, 6.26, 3.57], [3.67, 10.73, 5.92], [8.3, 6.33, 1.67]]}}, "density": {"method": "The volume that VASP's r²SCAN+rVV10 gave after the learned potential's quench.", "known_error": "It was 4% from the measured density (root mean square) in 45 oxide glasses and dense films.", "g_per_cm3": 6.06}, "thermal_conductivity": {"method": "Calculated by the harmonic theory of Allen and Feldman, in r²SCAN+rVV10 without spin, by our plane-wave PAW DFT code. That relaxed the cell's atoms again at its volume, to 0.003 eV/Å, and found its force constants by perturbation theory, at 500 eV and Γ. They were interpolated to 4×4×4 wavevectors, with the long-ranged forces of the Born charges. A mode's diffusivity sums its couplings to the others by the heat flux, and we gave that sum's delta function a Gaussian's standard deviation of 0.97 meV, which is four spacings of the lower half of the modes. The modes have Bose–Einstein statistics, and the structure is frozen at every temperature. Anharmonicity, the long free paths of sound waves, any electrons' heat and a film's interfaces are left out.", "known_error": "It usually reads low, and it failed its check on films. For about 55 bulk oxide glasses at room temperature, it gave a median 0.8 of the measured value, and 0.65 to 1.1 for eight in ten. About a quarter of those were measured as diffusivities, which we multiplied by our own heat capacities. For 19 oxide and nitride films the median was 0.8 too, but that range was 0.5 to 1.6, and it predicted the changes between one laboratory's films no better than assuming none. In–Zn and In–Ga–Zn oxides read 0.45 to 0.75, and no oxide of Hf or Zr could be checked. Other temperatures are nearly unchecked, and the cold values can be much lower still, as Si₃N₄'s was at 100 K.", "at_300_k_w_per_m_k": 0.762, "along_x_y_and_z_at_300_k_w_per_m_k": [0.752, 0.747, 0.788], "by_temperature_w_per_m_k": {"100 K": 0.429, "150 K": 0.563, "200 K": 0.655, "250 K": 0.718, "300 K": 0.762, "400 K": 0.815, "500 K": 0.844, "600 K": 0.861}}, "dielectric_response": {"method": "Perturbation theory in r²SCAN+rVV10 by our DFT code, on a shifted 2×2×2 mesh, with the ions' part from the harmonic modes at Γ. One soft mode can dominate that part in a cell.", "known_error": "These weren't themselves checked against measurements. In 356 oxide cells both constants were a median 2% above those of a method in VASP, whose static constant erred by about 25% against measured oxides. That one was 1.6 to 1.8 times too high for five of nine films with much La or Zr, and only 0.4 to 0.6 of the four highest measured constants, those of Nb₂O₅, SrTa₂O₆, LaLuO₃ and a bismuth borate.", "electronic_dielectric_constant": 4.18, "static_dielectric_constant": 14.8, "mean_born_charges_e": {"Ga": 2.93, "In": 3.24, "O": -2.08, "Zn": 2.14}}, "notes_on_the_results": {"remarks": ["One melt gave no relaxation. The relaxation stalled."]}, "run_times": ["r²SCAN+rVV10 relaxation, perturbation theory with a field and Allen–Feldman sums in our DFT code (102 atoms): 701 s on 16 vCPUs (AMD EPYC)."]}